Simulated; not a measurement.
{"material": "amorphous SiO₂/largely crystalline HfO₂ with an oxide layer of 75% Pb and 25% Sm", "family": "dipole layers between amorphous silica and largely crystalline hafnia", "design": {"dopant": "Pb", "codopant": "Sm", "share": 25}, "added_cations_1e14_per_cm2": {"Pb": 5.44, "Sm": 1.81}, "method": "Learned potentials made this structure. NEP89 quenched the two films, and PET-MAD relaxed them, and then, with every mass set to 25 u, melted the middle of the stack at 5000 K, held it at 3200 K for 4.5 ps, cooled it to 1400 K in 9 ps and then to 100 K, and relaxed it. r²SCAN in our DFT code at 500 eV (PAW, Γ point, dipole correction) then relaxed it for up to 12 steps, towards 0.12 eV/Å. Atoms tagged 0 stayed where the potentials put them, and those tagged 2 moved as one body. The undoped stacks' and crystalline oxides' values were calculated beforehand in our DFT code, with the same PAW files. A threshold shift is the vacuum step of a blank, which is the same stack with a layer of HfO₂, less this stack's. The learned potential is poor for open 4f shells, so it melted Y in place of Sm, and only the DFT relaxation tells the two apart. There Sm is trivalent, with its 4f electrons held in the core, so their levels are left out of the gap.", "check_against_measurements": "This method missed its check: for six elements, differences between mean shifts were 0.32 V off, where 0.25 was allowed and predicting no change gives 0.44. That supports a large change's direction, and not its size. The other quantities are unchecked. No measured shift was compared for Pb. No measured shift was compared for Sm.", "limits": "There is no silicon channel, gate metal or fixed charge, and the layer was put at the interface by hand. The potentials have no explicit long-range electrostatics. PET-MAD's energies favour large dipoles more than r²SCAN's do, so it probably exaggerates differences between layers. The slab's free faces can set its gap. The melt's height is fixed by an assumed volume for each oxide, which the added thickness mostly repeats.", "note": "This is one small glass. Its step scatters from glass to glass by 0.6 to 1.2 V, depending on the layer, so only the mean of many is a prediction. A state's shares are as our DFT code divides it among the atoms, and another division would give other shares.", "caution": "Some of these results are doubtful; see the notes after them.", "zero_of_the_shifts": "The blank only adds HfO₂ to HfO₂, which should shift nothing, yet its vacuum step lies 0.26 ± 0.05 V from that of the stack with no layer, for an unknown cause. So the zero of these shifts is unsure by about that much, and those from the blank were mostly more negative than the measured ones.", "threshold_shift_of_all_cells_V": {"mean": -0.701, "standard_error": 0.072, "cells": 126, "mean_from_the_stack_with_no_layer": -0.436}, "r2SCAN": {"vacuum_step_hafnia_less_silica_eV": -0.943, "slab_gap_eV": 3.596, "highest_filled_state_shares": {"O": 0.7, "Si": 0.0, "Hf": 0.03, "Pb": 0.26, "Sm": 0.0}, "lowest_empty_state_shares": {"O": 0.39, "Si": 0.0, "Hf": 0.6, "Pb": 0.0, "Sm": 0.0}, "threshold_shift_V": -0.734, "largest_force_left_eV_per_angstrom": 2.049, "dopants": {"Pb": {"effective_coordination_number": 3.58, "oxygen_bond_angstrom": 2.329, "share_of_its_oxygens_on_Si": 0.3, "share_of_its_oxygens_on_Hf": 0.6}, "Sm": {"effective_coordination_number": 5.35, "oxygen_bond_angstrom": 2.351, "share_of_its_oxygens_on_Si": 0.4, "share_of_its_oxygens_on_Hf": 0.4}}, "Si_O_Si_bridges": 45, "oxygens_on_one_Si": 6, "O_O_bonds": 0}, "structure_from_the_learned_potentials": {"cell_angstrom": [10.5, 10.5, 30.0], "elements": "O O O O Si O O Si Si Si O O Si O O O O Si Si O O O O O Si Si O Si O O O O O Si Si Si O Si Si Si Si O O O O O O Si O O O O O O O O O O Si Si Si O O Si O O Si O O O Si O O O Hf O O Hf O O O Hf O O Hf O Hf Hf O O O O Hf Hf Hf O O O Hf Hf O O O O O O O Hf Hf Hf Hf O O Hf Hf O O O O Hf O O Hf Hf O Hf O Hf O O O Hf O O O O O O Hf O O O O O Pb O Pb O O Pb O O Pb O Pb Pb O O Sm Sm O", "tags": "01001011111001110110111010011010100000000111001001101010000100000110111021211212122221222112111221122222221111111222111112112112121212122222121111111111111111111", "positions_angstrom": [[6.782, 2.084, 7.677], [9.278, 8.378, 10.858], [2.41, 1.189, 8.475], [6.141, 0.869, 5.438], [1.794, 7.049, 11.818], [6.708, 7.78, 6.706], [5.24, 7.22, 12.557], [10.373, 0.79, 11.69], [0.187, 5.454, 9.918], [4.365, 8.612, 12.639], [2.249, 3.075, 12.649], [4.824, 8.987, 5.559], [7.979, 6.825, 7.124], [5.783, 1.479, 12.623], [4.878, 5.987, 10.115], [1.124, 6.737, 10.367], [10.348, 5.186, 8.36], [2.469, 0.422, 9.912], [8.482, 7.234, 10.043], [9.706, 1.882, 8.08], [1.276, 0.778, 10.932], [4.334, 9.148, 14.146], [9.191, 5.816, 10.472], [5.014, 4.557, 7.875], [5.24, 0.695, 11.34], [10.426, 5.354, 6.744], [1.465, 5.712, 6.292], [2.332, 4.15, 11.451], [2.23, 9.37, 9.454], [2.702, 5.34, 8.57], [0.887, 4.182, 10.651], [10.083, 3.88, 6.188], [10.358, 2.023, 12.756], [9.359, 0.531, 8.914], [7.016, 2.098, 6.065], [4.957, 0.007, 6.166], [5.346, 5.989, 5.616], [6.513, 0.741, 8.535], [1.21, 9.049, 8.198], [5.143, 7.518, 6.226], [9.977, 2.309, 6.534], [6.976, 7.225, 10.57], [0.522, 7.511, 12.737], [2.479, 5.615, 12.208], [9.336, 6.486, 6.249], [7.905, 10.429, 8.553], [3.741, 0.89, 10.745], [2.366, 6.455, 7.443], [0.948, 1.643, 6.199], [5.224, 9.588, 11.675], [6.168, 1.072, 10.057], [7.331, 5.355, 7.313], [8.516, 7.922, 13.448], [8.602, 1.874, 5.725], [3.552, 3.869, 10.373], [1.222, 7.476, 7.988], [6.362, 3.542, 5.664], [3.753, 7.246, 7.089], [2.174, 0.802, 6.879], [5.893, 6.309, 11.335], [5.979, 4.816, 6.594], [10.334, 9.829, 8.473], [5.356, 10.391, 7.764], [4.13, 4.898, 9.191], [1.809, 9.721, 6.85], [2.904, 8.216, 12.006], [1.154, 2.454, 13.715], [3.577, 0.885, 6.058], [9.295, 0.935, 10.493], [6.13, 4.573, 17.342], [9.656, 8.4, 12.447], [8.545, 7.534, 8.444], [7.642, 5.525, 22.736], [2.689, 3.732, 19.605], [2.39, 6.644, 23.032], [2.576, 9.197, 20.204], [9.386, 5.026, 17.263], [9.392, 1.392, 23.034], [8.199, 4.885, 14.749], [7.639, 8.051, 22.544], [5.765, 7.309, 15.773], [4.14, 4.06, 24.132], [4.132, 2.804, 22.549], [5.89, 8.017, 24.495], [2.389, 1.395, 23.034], [6.527, 5.197, 12.292], [5.892, 6.643, 23.027], [4.139, 9.31, 24.13], [2.392, 5.21, 24.562], [0.336, 2.14, 18.548], [2.379, 6.769, 20.891], [0.637, 8.05, 22.546], [7.482, 8.212, 20.42], [4.628, 8.809, 16.206], [4.142, 2.498, 20.377], [5.893, 5.209, 24.556], [0.638, 2.801, 22.551], [10.496, 9.882, 19.789], [5.933, 0.022, 18.703], [5.891, 1.393, 23.032], [9.391, 2.765, 24.504], [2.388, 8.017, 24.502], [5.89, 10.457, 24.559], [2.391, 10.459, 24.56], [4.14, 0.278, 22.74], [7.64, 2.801, 22.548], [8.003, 4.534, 19.693], [9.394, 5.862, 19.046], [7.49, 2.744, 20.374], [0.766, 2.818, 20.361], [4.197, 8.015, 20.271], [5.939, 6.818, 20.879], [5.762, 9.343, 20.493], [0.64, 9.306, 24.131], [7.641, 9.305, 24.129], [9.391, 10.456, 24.56], [4.375, 1.309, 18.806], [4.631, 8.93, 18.355], [7.575, 6.938, 18.842], [9.421, 0.562, 18.604], [9.366, 7.2, 20.834], [7.641, 0.276, 22.742], [2.175, 5.599, 19.03], [6.038, 5.49, 19.014], [9.389, 8.014, 24.498], [0.787, 8.238, 20.465], [5.598, 3.898, 20.166], [7.642, 4.059, 24.129], [5.96, 1.48, 20.9], [9.389, 5.208, 24.558], [2.642, 9.097, 16.482], [0.641, 4.058, 24.135], [2.334, 1.606, 20.942], [5.889, 2.768, 24.5], [10.066, 9.985, 12.618], [0.641, 0.274, 22.741], [0.642, 5.523, 22.742], [2.389, 2.768, 24.506], [9.392, 6.642, 23.029], [4.132, 8.053, 22.546], [9.366, 1.891, 20.786], [4.139, 5.527, 22.741], [5.86, 10.363, 16.635], [4.121, 6.339, 18.969], [1.948, 2.898, 16.764], [7.85, 9.745, 19.116], [0.031, 5.667, 15.456], [7.396, 2.233, 14.943], [1.795, 5.061, 17.168], [6.82, 0.251, 14.392], [0.644, 7.072, 18.807], [1.712, 1.207, 14.549], [2.337, 10.449, 18.344], [0.361, 4.734, 19.948], [0.853, 9.695, 15.211], [7.8, 3.294, 12.95], [7.623, 1.815, 18.529], [0.692, 3.552, 14.843], [6.965, 6.563, 14.183], [7.793, 3.576, 16.582], [10.049, 0.041, 16.886]]}, "structure_after_r2SCAN": {"cell_angstrom": [10.5, 10.5, 30.0], "elements": "O O O O Si O O Si Si Si O O Si O O O O Si Si O O O O O Si Si O Si O O O O O Si Si Si O Si Si Si Si O O O O O O Si O O O O O O O O O O Si Si Si O O Si O O Si O O O Si O O O Hf O O Hf O O O Hf O O Hf O Hf Hf O O O O Hf Hf Hf O O O Hf Hf O O O O O O O Hf Hf Hf Hf O O Hf Hf O O O O Hf O O Hf Hf O Hf O Hf O O O Hf O O O O O O Hf O O O O O Pb O Pb O O Pb O O Pb O Pb Pb O O Sm Sm O", "tags": "01001011111001110110111010011010100000000111001001101010000100000110111021211212122221222112111221122222221111111222111112112112121212122222121111111111111111111", "positions_angstrom": [[6.782, 2.084, 7.677], [9.233, 8.392, 10.847], [2.41, 1.189, 8.475], [6.141, 0.869, 5.438], [1.881, 7.107, 11.684], [6.708, 7.78, 6.706], [5.314, 7.192, 12.544], [10.383, 0.757, 11.658], [0.207, 5.458, 9.904], [4.502, 8.603, 12.47], [2.266, 3.144, 12.643], [4.824, 8.987, 5.559], [7.979, 6.825, 7.124], [5.736, 1.444, 12.579], [4.854, 5.974, 10.139], [1.15, 6.743, 10.286], [10.348, 5.186, 8.36], [2.484, 0.394, 9.895], [8.487, 7.216, 10.04], [9.706, 1.882, 8.08], [1.272, 0.732, 10.893], [4.521, 9.167, 13.954], [9.227, 5.818, 10.482], [5.014, 4.557, 7.875], [5.251, 0.677, 11.292], [10.426, 5.354, 6.744], [1.465, 5.712, 6.292], [2.357, 4.166, 11.41], [2.25, 9.348, 9.432], [2.702, 5.34, 8.57], [0.902, 4.188, 10.636], [10.083, 3.88, 6.188], [10.401, 2.003, 12.686], [9.359, 0.531, 8.914], [7.016, 2.098, 6.065], [4.957, 0.007, 6.166], [5.346, 5.989, 5.616], [6.513, 0.741, 8.535], [1.21, 9.049, 8.198], [5.143, 7.518, 6.226], [9.977, 2.309, 6.534], [6.989, 7.106, 10.544], [0.629, 7.626, 12.588], [2.532, 5.661, 12.109], [9.336, 6.486, 6.249], [7.905, 10.429, 8.553], [3.733, 0.858, 10.747], [2.366, 6.455, 7.443], [0.948, 1.643, 6.199], [5.326, 9.544, 11.454], [6.148, 1.149, 10.022], [7.331, 5.355, 7.313], [8.628, 7.865, 13.472], [8.602, 1.874, 5.725], [3.559, 3.831, 10.335], [1.222, 7.476, 7.988], [6.362, 3.542, 5.664], [3.753, 7.246, 7.089], [2.174, 0.802, 6.879], [5.906, 6.233, 11.353], [5.979, 4.816, 6.594], [10.334, 9.829, 8.473], [5.356, 10.391, 7.764], [4.13, 4.898, 9.191], [1.809, 9.721, 6.85], [3.027, 8.227, 11.863], [1.192, 2.382, 13.635], [3.577, 0.885, 6.058], [9.287, 0.913, 10.488], [6.937, 4.957, 16.189], [9.679, 8.396, 12.418], [8.545, 7.534, 8.444], [7.976, 6.026, 21.977], [2.966, 4.254, 18.813], [2.724, 7.145, 22.274], [2.894, 9.694, 19.7], [9.802, 5.742, 16.435], [9.726, 1.893, 22.275], [8.814, 4.927, 14.001], [7.974, 8.552, 21.785], [5.985, 7.415, 16.153], [4.474, 4.561, 23.374], [4.466, 3.305, 21.791], [6.224, 8.518, 23.737], [2.724, 1.896, 22.275], [6.458, 5.09, 12.312], [6.226, 7.144, 22.269], [4.473, 9.81, 23.372], [2.727, 5.711, 23.804], [0.595, 2.691, 17.797], [2.717, 7.224, 20.15], [0.971, 8.551, 21.788], [7.789, 8.645, 19.701], [4.86, 9.071, 15.953], [4.494, 3.154, 19.603], [6.227, 5.71, 23.797], [0.972, 3.302, 21.792], [10.877, 10.357, 19.067], [6.263, 0.586, 18.232], [6.225, 1.894, 22.274], [9.725, 3.266, 23.745], [2.722, 8.518, 23.743], [6.224, 10.958, 23.8], [2.725, 10.96, 23.801], [4.474, 0.779, 21.981], [7.974, 3.302, 21.789], [8.366, 5.037, 18.695], [9.741, 6.422, 18.239], [7.782, 3.396, 19.597], [1.08, 3.372, 19.611], [4.528, 8.444, 19.639], [6.278, 7.261, 20.083], [6.129, 9.832, 19.94], [0.974, 9.807, 23.372], [7.975, 9.806, 23.37], [9.725, 10.956, 23.802], [4.683, 1.88, 18.117], [4.844, 9.56, 17.962], [7.931, 7.496, 18.006], [9.696, 1.054, 18.04], [9.694, 7.684, 20.081], [7.975, 0.777, 21.983], [2.508, 6.134, 18.207], [6.389, 6.144, 17.684], [9.724, 8.515, 23.74], [1.135, 8.698, 19.74], [5.927, 4.475, 19.001], [7.976, 4.56, 23.37], [6.278, 2.073, 20.141], [9.724, 5.709, 23.799], [2.876, 9.32, 16.255], [0.975, 4.558, 23.376], [2.673, 2.176, 20.18], [6.224, 3.269, 23.742], [10.086, 9.979, 12.603], [0.975, 0.775, 21.982], [0.977, 6.024, 21.983], [2.723, 3.269, 23.747], [9.727, 7.143, 22.27], [4.466, 8.554, 21.787], [9.673, 2.431, 20.029], [4.474, 6.028, 21.982], [6.115, 10.671, 16.173], [4.425, 6.845, 18.18], [2.524, 3.278, 16.275], [8.172, 10.238, 18.517], [0.43, 5.784, 14.546], [7.731, 2.465, 14.378], [2.246, 5.464, 16.393], [7.158, 0.42, 14.078], [1.012, 7.603, 18.037], [1.916, 1.122, 14.289], [2.7, 10.965, 17.888], [0.675, 5.268, 19.169], [0.966, 9.758, 15.072], [8.06, 3.433, 12.38], [7.885, 2.254, 17.905], [0.652, 3.403, 14.802], [7.091, 6.356, 14.355], [8.766, 3.618, 15.937], [10.039, 0.597, 16.239]]}, "notes_on_the_results": {"known_limit": "Where our DFT code holds a lanthanide's 4f shell in the core, it uses pslibrary's PAW files with an added f projector. That projector was set by agreement with VASP, so a repeat in VASP isn't wholly independent. "}, "run_times": ["melt and quench of 2 cells with the learned potential PET-MAD, 64 runs (161 atoms): 2,015 to 6,331 s each on 4 vCPUs (AMD EPYC, Intel Xeon).", "r²SCAN relaxation in our DFT code, 127 runs (161 atoms): 126 to 974 s each on 16 vCPUs (AMD EPYC, Intel Xeon).", "HSE06 single point in our DFT code, 4 runs (161 atoms): 677 to 1,255 s each on 16 vCPUs (AMD EPYC, Intel Xeon)."]}